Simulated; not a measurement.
{"material": "amorphous W₅₆N₃₄B₁₀", "nominal_atomic_percent": {"B": 10.0, "N": 34.0, "W": 56.0}, "how_its_cells_were_made": "The learned potential PET-MAD-S 1.6 cooled 6 melts of about 100 atoms (starting temperature 4400 to 4500 K) at 120 K/ps, with its pressure corrected to DFT's, to 45% of their starting temperature, and then to 300 K in a few ps. VASP, in r²SCAN at one k-point, without spin, then relaxed each glass's atoms and volume at 0 K. Springs keep nitrogen atoms from pairing while a cell is hot, so a real melt might lose that nitrogen as gas. So fast a quench leaves more disorder than a real glass has, and the composition may really crystallise or unmix.", "cell": "Number 4 of 6. One cell's values scatter about the glass's.", "atoms_in_the_cell": {"B": 10, "N": 34, "W": 56}, "structure": {"method": "A learned potential's quench, relaxed in r²SCAN by VASP.", "cubic_cell_side_angstrom": 10.729, "positions_angstrom": {"B": [[4.33, 2.3, 0.19], [2.9, 8.99, 9.31], [9.33, 9.26, 9.2], [5.67, 10.38, 3.66], [2.95, 8.09, 7.75], [6.3, 0.63, 2.36], [3.82, 9.0, 6.46], [5.1, 3.12, 3.15], [0.5, 6.25, 9.07], [0.43, 10.38, 7.06]], "N": [[2.86, 0.49, 3.73], [1.45, 3.49, 1.71], [9.56, 6.85, 0.86], [7.89, 2.47, 7.46], [8.5, 4.93, 9.42], [7.98, 10.17, 6.89], [10.31, 3.96, 4.31], [2.96, 1.51, 6.51], [5.68, 10.51, 9.46], [0.62, 1.59, 4.82], [5.93, 7.26, 7.95], [8.12, 8.6, 3.39], [3.56, 5.53, 6.03], [7.22, 6.04, 3.92], [10.64, 9.84, 5.77], [6.23, 5.13, 6.56], [9.4, 4.94, 6.83], [9.17, 3.48, 1.98], [8.88, 7.85, 5.84], [0.92, 6.76, 5.72], [4.34, 3.35, 8.1], [1.21, 3.94, 7.15], [2.41, 6.14, 3.53], [9.74, 10.7, 3.31], [8.7, 1.3, 5.25], [0.82, 9.34, 2.19], [10.28, 6.47, 3.39], [5.78, 1.19, 6.23], [3.36, 8.63, 2.48], [4.87, 5.45, 9.56], [1.16, 3.43, 9.83], [5.73, 7.35, 2.06], [2.31, 0.97, 9.27], [2.69, 5.5, 0.52]], "W": [[8.13, 10.32, 2.14], [6.41, 4.12, 4.67], [1.1, 7.55, 3.28], [10.24, 2.98, 0.35], [6.27, 1.05, 0.22], [3.49, 3.84, 1.64], [7.64, 8.2, 7.51], [7.92, 7.61, 1.62], [5.19, 9.38, 1.71], [2.29, 8.97, 0.78], [5.97, 5.23, 2.26], [3.15, 3.64, 6.64], [3.79, 0.05, 10.25], [9.66, 2.07, 3.5], [0.09, 0.52, 1.54], [6.92, 1.43, 4.34], [6.75, 0.61, 8.03], [10.13, 8.9, 0.5], [3.59, 9.49, 4.3], [8.02, 3.01, 9.41], [3.21, 4.08, 9.62], [6.7, 5.48, 8.58], [10.13, 6.8, 7.06], [1.99, 6.01, 7.33], [3.14, 6.81, 9.71], [6.24, 7.9, 4.01], [5.79, 3.93, 10.67], [8.88, 0.68, 10.35], [4.96, 6.98, 6.22], [0.91, 2.04, 6.66], [1.82, 2.15, 3.21], [7.28, 2.76, 2.02], [5.87, 9.9, 5.87], [7.28, 9.19, 10.24], [4.99, 8.94, 8.44], [8.66, 9.73, 4.97], [0.81, 6.47, 0.51], [4.29, 1.91, 4.95], [5.78, 6.97, 10.69], [8.91, 5.08, 3.24], [10.5, 4.32, 8.6], [9.36, 1.12, 7.55], [1.52, 8.6, 6.0], [8.97, 6.89, 9.57], [8.93, 3.35, 5.66], [3.81, 4.77, 4.13], [4.19, 1.28, 2.24], [0.97, 4.8, 3.09], [2.02, 1.98, 0.31], [2.61, 10.63, 7.56], [3.66, 6.72, 1.88], [0.82, 8.39, 8.87], [6.0, 3.06, 7.11], [7.92, 6.03, 5.83], [0.47, 0.17, 9.31], [0.92, 10.42, 4.05]]}}, "density": {"method": "The volume that VASP's r²SCAN gave after the learned potential's quench.", "known_error": "Against 31 measured amorphous metals it was 3% high on average, and its root-mean-square error in a change was 9%.", "g_per_cm3": 14.6}, "resistivity": {"method": "Calculated by the Kubo–Greenwood formula, in r²SCAN without spin, by our plane-wave PAW DFT code, at 500 eV on a shifted 3×3×3 mesh. The formula's delta function is broadened to a half-width of 0.1 eV at 1/e of its height. The conductivity is averaged over the axes. The structure is VASP's relaxed one, with no thermal motion, so the temperature enters only by the Fermi function. Spin–orbit coupling, localisation beyond the cell, and a real sample's impurities, voids and surfaces are left out.", "known_error": "It narrowly missed our bar on 93 measured amorphous metals with under 40% of Mn, Fe and Co. It was about 10% low on average, and the root-mean-square error of the logarithm was 26% (32% among films), against 53% for one constant. By a split made afterwards, the 71 that are based on transition metals give 21% against 28%, with 83% of clearly different pairs in the right order, where our bar is 85%. All ten that measure over 300 µΩ cm came out at 0.4 to 0.7 of that. Only one of the 93 held nitrogen, and none was a boride or phosphide of an early transition metal.", "at_300_k_microohm_cm": 225.0, "at_other_broadenings_microohm_cm": {"0.05 eV": 211.0, "0.2 eV": 214.0, "0.4 eV": 195.0}, "notes_on_the_results": {"cautions": ["The ten checked alloys that were calculated at over 200 µΩ cm came out at 0.5 to 1.4 of their measured values, and mostly too low."]}}, "density_of_states": {"method": "Our sums over the same levels, in r²SCAN without spin, by our plane-wave PAW DFT code, each broadened by exp(−x²/s²) with s = 0.15 eV, and counting both spins.", "known_error": "It wasn't checked against measurements. A measured Sommerfeld coefficient is larger than the bare one, by the electrons' coupling to vibrations and spins.", "at_the_fermi_level_per_ev_and_atom": 0.4}, "run_times": ["r²SCAN ground state and Kubo–Greenwood sums in our DFT code (100 atoms): 137 s on 16 vCPUs (AMD EPYC)."]}